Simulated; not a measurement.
{"formula": "BaMg2CrN4", "space_group": "Pmn2_1", "property": "spin–orbit splittings at the band edges", "method": {"name": "r²SCAN with spin–orbit coupling", "program": "dft", "known_error": "In our tests on 11 semiconductors with no atom heavier than tellurium, r²SCAN's split-off energies were typically 5% under the measured ones (in Carrier and Wei, arXiv:cond-mat/0403409), while its gaps are usually too narrow, and its spin splittings have had only one test against measurement (Sakano et al., arXiv:1205.3005)."}, "notes": ["The bands, and so the gap, were made self-consistent with spin–orbit coupling, with no atom moved.", "Coordinates of k are in the reciprocal axes of the conventional cell.", "The remaining notes are on the crystal's structure and ground state.", "The gap in r²SCAN is typically 20 to 30% too narrow, by our tests."], "structure": {"cell": {"a": 7.385, "b": 5.556, "c": 5.558}, "sites": [["Ba", "2a", 0, 0.1604, 0], ["Mg", "4b", 0.241, 0.3357, 0.4945], ["Cr", "2a", 0, 0.7916, 0.4911], ["N", "2a", 0, 0.1101, 0.5072], ["N", "2a", 0, 0.7151, 0.1853], ["N", "4b", 0.1855, 0.6714, 0.6355]], "relaxed_in": "r²SCAN", "starting_structure": "a calculated one from the Alexandria database"}, "values": {"r²SCAN_gap_without_the_coupling_eV": 1.74, "r²SCAN_gap_with_the_coupling_eV": 1.74, "valence_top_at": "zone-boundary point k = (0, 0.5, 0)", "conduction_bottom_at": "zone-boundary point k = (0.5, 0.5, 0.5)", "valence_spin_splitting_meV": 0, "valence_spin_splitting_coefficient_α_eV_Å": "under 0.05", "conduction_spin_splitting_meV": 0, "conduction_spin_splitting_coefficient_α_eV_Å": "under 0.05"}, "ground_state": {"method": "r²SCAN", "program": "dft", "energy_above_hull_meV_per_atom": 74, "magnetic_order": "none"}, "notes_on_the_results": {"notes": ["Without the coupling, neither edge is a threefold level that lies clear of the other bands, so no split-off energy is given.", "Spins at the valence edge: the band's two branches lie within 1 meV of each other. Near the zone-boundary point k = (0, 0.5, 0) they have no splitting that is linear in k, or one with a coefficient under 0.05 eV Å. The fit gives about 0.016, which is too small to be resolved here.", "Spins at the conduction edge: the band's two branches lie within 1 meV of each other. Near the zone-boundary point k = (0.5, 0.5, 0.5) they have no splitting that is linear in k, or one with a coefficient under 0.05 eV Å. The fit gives about 0.025, which is too small to be resolved here."]}, "run_times": {"this_property": ["r²SCAN+SOC single point with band energies (16 atoms, 36 k-points, with a search for the band edges over many further k-points): 36 s on 16 vCPUs (AMD EPYC)."]}}